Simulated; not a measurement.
{"formula": "Cs2WS4", "space_group": "Pnma", "property": "electric field gradients and quadrupole couplings", "method": {"name": "r²SCAN+rVV10", "program": "dft", "known_error": "In our tests on 74 crystals, 83 quadrupole couplings of various elements lay typically 10% from the measured ones, and within 25% four times in five, though small ones can be far off."}, "notes": ["The gradients are for atoms at rest. Vzz is the tensor's principal value of largest size. A coupling is the size of eQVzz/h, for the isotope's tabulated quadrupole moment Q (Stone, IAEA, INDC(NDS)-0833, 2021). A site's number counts its element's sites in the structure's order.", "Spin–orbit coupling is left out, which can move the gradients at and beside W. In our tests it moved some heavy elements' by next to nothing, and Bi's in Bi₂Se₃ by over half.", "We haven't compared a gradient at W with measurement, so the known error doesn't cover it.", "The remaining notes are on the crystal's structure and ground state.", "The gap in r²SCAN+rVV10 is typically 20 to 30% too narrow, by our tests."], "caution": "Some of these results are doubtful; see the notes after them.", "structure": {"cell": {"a": 10.023, "b": 7.22, "c": 12.746}, "sites": [["Cs", "4c", 0.0371, 0.25, 0.1687], ["Cs", "4c", 0.3409, 0.25, 0.8964], ["W", "4c", 0.2512, 0.25, 0.5784], ["S", "4c", 0.2085, 0.25, 0.4098], ["S", "4c", 0.4677, 0.25, 0.6066], ["S", "8d", 0.1618, 0.0034, 0.6492]], "relaxed_in": "r²SCAN+rVV10", "starting_structure": "a measured one from the Crystallography Open Database"}, "values": {"sites": {"Cs1": {"Vzz_1e21_V_per_m2": -4.36, "asymmetry": 0.0, "isotope": "133Cs", "quadrupole_coupling_size_MHz": 0.362, "highest_NQR_line_MHz": 0.078}, "Cs2": {"Vzz_1e21_V_per_m2": -1.6, "asymmetry": 0.74, "isotope": "133Cs", "quadrupole_coupling_size_MHz": 0.132, "highest_NQR_line_MHz": 0.027}, "W": {"Vzz_1e21_V_per_m2": -1.31, "asymmetry": 0.87}, "S1": {"Vzz_1e21_V_per_m2": 0.83, "asymmetry": 0.49, "Vzz_axis": "along c (towards a neighbouring W)", "isotope": "33S", "quadrupole_coupling_size_MHz": 1.39, "highest_NQR_line_MHz": 0.72}, "S2": {"Vzz_1e21_V_per_m2": 0.86, "asymmetry": 0.01, "Vzz_axis": "towards a neighbouring W", "isotope": "33S", "quadrupole_coupling_size_MHz": 1.45, "highest_NQR_line_MHz": 0.726}, "S3": {"Vzz_1e21_V_per_m2": 0.4, "asymmetry": 0.75, "Vzz_axis": "at 23° to its shortest bond (to W)", "isotope": "33S", "quadrupole_coupling_size_MHz": 0.677, "highest_NQR_line_MHz": 0.369}}}, "ground_state": {"method": "r²SCAN+rVV10", "program": "dft", "energy_above_hull_meV_per_atom": 0, "magnetic_order": "none"}, "notes_on_the_results": {"notes": ["By Löwdin's projections, S1's p orbital along the axis of Vzz holds 1.42 electrons, and the two across it 1.54 each on average; S2's p orbital along the axis of Vzz holds 1.43 electrons, and the two across it 1.55 each on average; S3's p orbital along the axis of Vzz holds 1.44 electrons, and the two across it 1.53 each on average. These counts move charge from anions to cations, so they compare only between sites with like neighbours, and to about 0.03 electron. In our tests an imbalance of under 0.2 electron followed the gradient poorly.", "Where the asymmetry is near 1, Vzz's sign and axis say little."]}, "run_times": {"this_property": ["r²SCAN+rVV10 single point with electric field gradients (28 atoms, 54 k-points): 26 s on 16 vCPUs (AMD EPYC).", "r²SCAN+rVV10 single point (28 atoms, 54 k-points): 34 s on 16 vCPUs (AMD EPYC).", "Together these used 16 vCPU-minutes."]}}